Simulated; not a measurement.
{"formula": "CoTa2O6", "space_group": "P4_2/mnm", "property": "relaxed structure and ground state", "method": {"name": "revPBE", "program": "dft", "in_general": "The crystal is relaxed with density functional theory in a plane-wave PAW code, using revPBE, a GGA functional, with spin. DFT starts from a learned potential's guess (PET-MAD or PET-OMat) where that lies near the starting structure, and from the starting structure too where the guess goes far. A few collinear magnetic orders are tried wherever a moment survives, and the relaxation keeps the starting symmetry unless such an order lowers it. All this is at 0 K, for perfectly ordered crystals, without zero-point energy, spin–orbit coupling, a Hubbard U or long-range dispersion forces."}, "structure": {"cell": {"a": 4.835, "c": 9.171}, "sites": [["Co", "2a", 0, 0, 0], ["Ta", "4e", 0, 0, 0.3298], ["O", "4f", 0.3123, 0.3123, 0], ["O", "8j", 0.2944, 0.2944, 0.3235]], "relaxed_in": "revPBE", "starting_structure": "a measured one from the Crystallography Open Database", "before_relaxation": {"space_group": "P4_2/mnm", "cell": {"a": 4.736, "c": 9.171}, "sites": [["Co", "2a", 0, 0, 0], ["Ta", "4e", 0, 0, 0.3304], ["O", "4f", 0.3109, 0.3109, 0], ["O", "8j", 0.2967, 0.2967, 0.3255]]}}, "values": {"volume_Å3_per_atom": 11.91, "density_g_per_cm3": 8.01, "formation_energy_eV_per_atom": -2.221, "band_gap_eV": 0.74, "least_direct_gap_eV": 0.74, "magnetic_order": "antiferromagnetic", "net_spin_moment_μB_per_formula_unit": 0.0, "largest_atomic_spin_moment_μB": 2.51}, "measured": ["Measured at an unlisted temperature: a = 4.736 Å and c = 9.171 Å (Reimers et al., Journal of Solid State Chemistry 83, 20, 1989; COD 1530640). The relaxed volume is 4.2% larger. In the measured cell, the relaxed fractional coordinates put every atom within 0.03 Å of its measured place."], "notes_on_the_results": {"notes": ["Relaxed CoTa₂O₆: space group P4_2/mnm, 18 atoms in the primitive cell, 11.91 Å³ per atom, 8.01 g/cm³", "Neighbours: Co has 6 O at 2.14 Å [CoO₆ octahedron, angles 82 to 98°]. Ta has 6 O (2 at 1.99, 2 at 2.01 and 2 at 2.02 Å) [TaO₆ octahedron, angles 79 to 96°]. O1 has 2 Ta at 2.02 Å and 1 Co at 2.14 Å. O2 has 2 Ta at 1.99 and 2.01 Å and 1 Co at 2.14 Å. The shortest Co–Ta distance is 3.02 Å and Ta–Ta 3.12 Å.", "Formation energy: −2.221 eV per atom, from ferromagnetic hcp Co (space group P6_3/mmc), bcc Ta (space group Im-3m) and O₂ molecules.", "Magnetism: antiferromagnetic, with no net moment. Spins are opposed in half of the Co–Co pairs at 4.84 Å and in half at 5.72 Å. The spins form (100) layers 2.4 Å apart, two up and two down. The moments within atomic spheres, whose radii are about 0.4 of each atom's shortest bond and so grow with it, are Co ±2.51, O1 ±0.03, O2 ±0.04 μB.", "This is the lowest state found from six collinear starts. On the structure relaxed from parallel spins, rougher runs with fewer k-points give the states these energies in meV per Co, by the share of Co–Co pairs that are opposed: this order (half at 4.84 Å and half at 5.72 Å), −5.8; parallel, 0; all at 4.84 Å and half at 5.72 Å, +0.7; none at 4.84 Å and half at 5.72 Å, +1.3. With the full k-points, and relaxed only where that promised a gain, this state lies 5.8 meV per Co below parallel spins. This order promised next to none, so its structure is the one to which the parallel start relaxed. The list leaves out further states, from +2.7 up.", "Band gap (revPBE): 0.74 eV, direct. That is in the zone of the magnetic cell, which is twice as large as the crystal's primitive cell and folds its bands."]}, "run_times": {"this_calculation": ["revPBE single point, 10 runs: from 7 s (18 atoms, 75 k-points, spin-polarised) to 31 s (36 atoms, 32 k-points, spin-polarised, light settings) on 4 vCPUs (AMD EPYC), summing to 2.7 min.", "revPBE single point, 2 runs (36 atoms, 96 k-points, spin-polarised): 28 to 29 s each on 16 vCPUs (Intel Xeon).", "revPBE relaxation (18 atoms, 100 k-points, spin-polarised, 6 steps): 11 s on 16 vCPUs (Intel Xeon).", "revPBE single point with band energies, 2 runs (36 atoms, 96 k-points, spin-polarised): 25 s (bands at 13 k-points) and 2.2 min (bands at 91 k-points) on 16 vCPUs (AMD EPYC).", "Together these used 72 vCPU-minutes."]}}